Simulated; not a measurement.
{"formula": "Tb3Au3Sb4", "space_group": "I-43d", "property": "phonon spectrum", "method": {"name": "harmonic phonons by finite displacements in r²SCAN", "program": "Our DFT code for the forces and phonopy 4.13 for the interpolation, with our own scripts for the force constants and sums", "known_error": "In our tests of r²SCAN on insulators without moments, the highest optical frequency at Γ, without any longitudinal shift, was typically 1.3% from the measured one (91 crystals) and the entropy at 298 K 1.2% (62), with nine in ten within about 6 and 4%, but one soft polar mode was 30% too low."}, "notes": ["The force constants are from frozen waves at 3 distinct wavevectors, on a superlattice that is at least 17 Å across.", "The LO–TO splitting is from Born charges and ε∞ found by perturbation theory in our DFT code with r²SCAN.", "The sums over the modes are given whether or not the crystal survives to each temperature, and leave out anharmonicity and thermal expansion.", "The sums also lack the part of the 4f electrons that are held in the core.", "An instability between the calculated wavevectors could be missed, as could a weak one to a uniform strain.", "The Debye temperature is that of a Debye spectrum with the same mean frequency, and can lie far from the usual one, which rests on the sound waves.", "The dispersion's lines are in the reciprocal axes of the conventional cell, and run from Γ up to the wave that doubles the primitive cell. A point with * is interpolated, which is least sure for the lowest branches, and can make a real mode imaginary. At ζ = 0 the longitudinal modes have their shift for that direction.", "Our tests of these vibrations against measurement had no crystal with a partly filled 4f shell in the core.", "The values leave out spin–orbit coupling.", "The remaining notes are on the crystal's structure and ground state.", "Tb is calculated as trivalent, with its 4f electrons held in the core, so their moment and levels are left out. Its PAW file is pslibrary's, regenerated with an added f projector that was set by agreement with VASP.", "The ground state's values with spin–orbit coupling are our DFT code's without it, plus the changes that VASP finds in r²SCAN, since our DFT code can't add it with our PAW files that hold 4f electrons in the core."], "caution": "The crystal's structure or ground state is in some doubt; see the notes after the results.", "values": {"has_imaginary_modes": false, "highest_frequency_cm-1": 172, "optical_frequencies_at_gamma_cm-1": [50, 50, 50, 52, 52, 52, 59, 59, 59, 62, 69, 69, 69, 69, 69, 74, 74, 91, 91, 91, 93, 93, 93, 96, 101, 101, 101, 104, 104, 104, 110, 110, 110, 112, 119, 119, 119, 120, 120, 120, 134, 142, 142, 142, 144, 144, 144, 146, 146, 150, 150, 150, 164, 164, 164, 172, 172], "frequencies_at_zone_boundary_cm-1": {"N": [39, 39, 41, 41, 49, 49, 51, 51, 59, 59, 62, 62, 67, 67, 68, 68, 69, 69, 79, 79, 87, 87, 90, 90, 95, 95, 97, 97, 101, 101, 102, 102, 104, 104, 108, 108, 110, 110, 121, 121, 125, 125, 127, 127, 138, 138, 142, 142, 144, 144, 148, 148, 148, 148, 159, 159, 167, 167, 171, 171], "H": [44, 44, 44, 44, 52, 52, 52, 52, 52, 52, 57, 57, 77, 77, 77, 77, 77, 77, 85, 85, 85, 85, 85, 85, 86, 86, 99, 99, 99, 99, 104, 104, 104, 104, 104, 104, 115, 115, 115, 115, 115, 115, 129, 129, 141, 141, 141, 141, 144, 144, 144, 144, 144, 144, 167, 167, 167, 167, 167, 167]}, "dispersion_cm-1": {"(ζ, 0, 0)": {"ζ = 0": [0, 0, 0, 50, 50, 51, 52, 52, 52, 59, 59, 60, 62, 69, 69, 69, 69, 69, 74, 74, 91, 91, 91, 93, 93, 93, 96, 101, 101, 103, 104, 104, 104, 110, 110, 112, 114, 119, 119, 119, 120, 120, 125, 134, 142, 142, 142, 144, 144, 144, 146, 146, 150, 150, 150, 164, 164, 165, 172, 172], "ζ = 1/2*": [30, 30, 47, 47, 50, 51, 51, 51, 54, 59, 61, 61, 62, 68, 69, 69, 71, 72, 75, 78, 88, 88, 90, 92, 92, 92, 98, 98, 101, 101, 102, 102, 103, 107, 108, 108, 112, 118, 118, 118, 120, 126, 126, 128, 139, 141, 141, 142, 142, 143, 145, 147, 147, 151, 155, 166, 166, 167, 169, 172], "ζ = 1": [44, 44, 44, 44, 52, 52, 52, 52, 52, 52, 57, 57, 77, 77, 77, 77, 77, 77, 85, 85, 85, 85, 85, 85, 86, 86, 99, 99, 99, 99, 104, 104, 104, 104, 104, 104, 115, 115, 115, 115, 115, 115, 129, 129, 141, 141, 141, 141, 144, 144, 144, 144, 144, 144, 167, 167, 167, 167, 167, 167]}, "(ζ, ζ, 0)": {"ζ = 0": [0, 0, 0, 50, 50, 51, 52, 52, 52, 59, 59, 60, 62, 69, 69, 69, 69, 69, 74, 74, 91, 91, 91, 93, 93, 93, 96, 101, 101, 103, 104, 104, 104, 110, 110, 112, 114, 119, 119, 119, 120, 120, 125, 134, 142, 142, 142, 144, 144, 144, 146, 146, 150, 150, 150, 164, 164, 165, 172, 172], "ζ = 1/4*": [22, 23, 41, 48, 48, 50, 51, 52, 52, 60, 61, 61, 62, 66, 67, 69, 69, 69, 75, 76, 90, 90, 90, 92, 93, 93, 99, 100, 100, 102, 102, 103, 103, 108, 109, 109, 112, 116, 120, 120, 123, 123, 124, 130, 141, 141, 142, 142, 143, 144, 146, 148, 149, 150, 151, 164, 165, 166, 171, 172], "ζ = 1/2": [39, 39, 41, 41, 49, 49, 51, 51, 59, 59, 62, 62, 67, 67, 68, 68, 69, 69, 79, 79, 87, 87, 90, 90, 95, 95, 97, 97, 101, 101, 102, 102, 104, 104, 108, 108, 110, 110, 121, 121, 125, 125, 127, 127, 138, 138, 142, 142, 144, 144, 148, 148, 148, 148, 159, 159, 167, 167, 171, 171]}, "(ζ, ζ, ζ)": {"ζ = 0": [0, 0, 0, 50, 50, 51, 52, 52, 52, 59, 59, 60, 62, 69, 69, 69, 69, 69, 74, 74, 91, 91, 91, 93, 93, 93, 96, 101, 101, 103, 104, 104, 104, 110, 110, 112, 114, 119, 119, 119, 120, 120, 125, 134, 142, 142, 142, 144, 144, 144, 146, 146, 150, 150, 150, 164, 164, 165, 172, 172], "ζ = 1/2*": [37, 37, 45, 45, 45, 45, 50, 50, 59, 59, 59, 59, 66, 66, 71, 71, 71, 71, 80, 80, 89, 89, 89, 89, 96, 96, 96, 96, 100, 100, 101, 101, 105, 105, 105, 105, 114, 114, 114, 114, 129, 129, 129, 129, 136, 136, 144, 144, 144, 144, 145, 145, 151, 151, 163, 163, 163, 163, 172, 172], "ζ = 1": [44, 44, 44, 44, 52, 52, 52, 52, 52, 52, 57, 57, 77, 77, 77, 77, 77, 77, 85, 85, 85, 85, 85, 85, 86, 86, 99, 99, 99, 99, 104, 104, 104, 104, 104, 104, 115, 115, 115, 115, 115, 115, 129, 129, 141, 141, 141, 141, 144, 144, 144, 144, 144, 144, 167, 167, 167, 167, 167, 167]}}, "density_of_states": {"bin_width_cm-1": 10, "percent_of_modes": [0, 0, 1, 2, 6, 8, 10, 6, 5, 9, 13, 5, 7, 3, 14, 2, 6, 3]}, "mean_frequency_cm-1": 102, "mean_frequency_by_element_cm-1": {"Tb": 91, "Au": 88, "Sb": 121}, "debye_temperature_of_the_mean_frequency_K": 196, "widest_gap_cm-1": 0, "zero_point_energy_meV_per_atom": 19.0, "vibrational_free_energy_meV_per_atom": {"50 K": 18, "100 K": 10, "200 K": -19, "298 K": -60, "600 K": -231, "1000 K": -517}, "vibrational_entropy_J_per_K_mol_atoms": {"50 K": 7.8, "100 K": 19.8, "200 K": 35.3, "298 K": 45.0, "600 K": 62.2, "1000 K": 74.9}, "isochoric_heat_capacity_J_per_K_mol_atoms": {"50 K": 13.1, "100 K": 20.6, "200 K": 23.7, "298 K": 24.4, "600 K": 24.8, "1000 K": 24.9}, "isochoric_specific_heat_at_298_K_J_per_g_K": 0.157, "mean_on_site_force_constant_N_per_m": {"Tb": 84, "Au": 111, "Sb": 114}, "rms_displacement_along_one_axis_at_298_K_Å": {"Tb": 0.093, "Au": 0.095, "Sb": 0.084}, "rms_displacement_along_one_axis_at_0_K_Å": {"Tb": 0.037, "Au": 0.035, "Sb": 0.036}}, "structure": {"cell": {"a": 9.904}, "sites": [["Tb", "12a", 0.375, 0, 0.25], ["Au", "12b", 0.875, 0, 0.25], ["Sb", "16c", 0.0871, 0.0871, 0.0871]], "relaxed_in": "r²SCAN", "starting_structure": "a calculated one from the Open Quantum Materials Database"}, "ground_state": {"method": "r²SCAN", "program": "our DFT code", "energy_above_hull_meV_per_atom": 0, "magnetic_order_without_4f_moments": "none"}, "notes_on_the_results": {"notes": ["The optical frequencies at Γ are without the shift of the longitudinal modes, which takes none above the highest.", "The zone's boundary is listed only where a wave doubles the cell. The softest mode there has 47% of its kinetic energy on Au, 33% on Tb and 20% on Sb, and moves the atoms mostly across the wavevector. Au moves furthest.", "The spectrum has no gap wider than 6 cm⁻¹.", "The remaining notes are on the crystal's structure and ground state.", "Without spin–orbit coupling, a narrow gap in r²SCAN of a compound of Sb, Te, Hg or Tl can be too wide as well as too narrow."]}, "run_times": {"this_property": ["Our DFT code, r²SCAN single point (20 atoms, 6×6×6 k-mesh): 64 s on 4 vCPUs (Intel Xeon).", "Our DFT code, r²SCAN single point, 24 runs: from 80 s (20 atoms, 6×6×6 k-mesh) to 5.4 min (40 atoms, 108 k-points) on 16 vCPUs (AMD EPYC), summing to 82 min.", "Our DFT code, r²SCAN DFPT permittivity and Born charges with their ground state (20 atoms, 4×4×4 k-mesh, 8×8×8 k-mesh for the field's response in a reduced basis): 5.1 min on 16 vCPUs (AMD EPYC).", "phonopy, phonon spectrum and thermal properties from given force constants (20 atoms): 2 s on 4 vCPUs (AMD EPYC).", "phonopy, phonon density of states from given force constants (20 atoms): 1 s on 4 vCPUs (AMD EPYC).", "phonopy, phonon dispersion from given force constants (20 atoms): 1 s on 4 vCPUs (AMD EPYC).", "Together these used 23 vCPU-hours."]}}